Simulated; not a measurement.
{"formula": "Rb3ZnSn4", "space_group": "Pmmn", "property": "orbital make-up of the electronic states", "method": {"name": "r²SCAN, with Löwdin's projections of the states", "program": "our DFT code", "known_error": "In our tests on 61 crystals, our DFT code and VASP agreed within 0.05 eV on a centre and 1 point on a share nine times in ten, but another choice of orbitals often changes a share by 10 to 60% of itself, and typically moves a centre by 0.1 eV, or by 0.3 for an early metal's d and 0.7 for a metal's p."}, "notes": ["Our DFT code projects the states on free atoms' orbitals, made orthogonal by Löwdin's method, and our own script averages over energy, so counts and shares are approximate.", "A shell's centre is the mean energy of the middle 80% of its filled states, over all its element's atoms, and its marks are the means around their 10% and 90% points. Its count includes its share of the bonds, so a formally empty shell has one too.", "In our tests against measurement (in arXiv:1505.05245 and arXiv:2007.11150), r²SCAN put the d states of Zn and Cd 1.6 to 3.2 eV too high.", "Energies are from the Fermi level, and states are counted down to −17 eV. A shell may have gaps between its marks, so its centre is a mean and needn't be a level. Weight in a distant band can pull a mark far out, and the centre too.", "Densities of states are of both spins, and are converged to about 5%, except beside narrow peaks and in dips. Those at the Fermi level are averaged over about 0.1 eV, so beside a steep edge they take in its tail.", "The empty d shell of Rb isn't projected on, though those of Ca, Sr and Ba are. So the other atoms' figures take in part of that weight, and can read up to about a fifth higher than they would beside one of those three.", "The rest of the states lies in shells that aren't named, such as most elements' outer s, or in no orbital, as between the atoms. Most metals' empty p shells aren't projected on, so their neighbours' counts and shares take in part of that weight.", "These states are calculated without spin–orbit coupling, which would split Rb 4p and Sn 5p."], "values": {"filled_shells": {"Rb 4p": {"electrons_per_atom": 6.0, "centre_eV": -13.12, "lower_mark_eV": -13.3, "upper_mark_eV": -13.0}, "Zn 3d": {"electrons_per_atom": 10.0, "centre_eV": -7.96, "lower_mark_eV": -8.1, "upper_mark_eV": -7.5}, "Sn 5s": {"electrons_per_atom": 1.7, "centre_eV": -7.27, "lower_mark_eV": -10.3, "upper_mark_eV": -3.6}, "Sn 5p": {"electrons_per_atom": 3.0, "centre_eV": -2.6, "lower_mark_eV": -7.0, "upper_mark_eV": -1.2}}, "states_at_the_fermi_level_per_eV_per_atom": 0.36, "mean_states_per_eV_per_atom_in_ranges_from_the_fermi_level": {"−1.5 to 0 eV": 0.12, "−0.3 to 0 eV": 0.29, "0 to 0.3 eV": 0.45, "0 to 1.5 eV": 0.54}, "shares_at_the_fermi_level_percent": {"Sn 5p": 75, "Sn 5s": 3, "the rest": 22}, "states_at_the_fermi_level_per_eV_per_atom_of_its_element": {"Zn 3d": 0.006, "Sn 5s": 0.019, "Sn 5p": 0.54}}, "structure": {"origin_choice": 2, "cell": {"a": 7.219, "b": 13.531, "c": 6.36}, "sites": [["Rb", "2a", 0.25, 0.25, 0.05], ["Rb", "4e", 0.25, 0.0107, 0.6673], ["Zn", "2b", 0.25, 0.75, 0.8098], ["Sn", "4e", 0.25, 0.6339, 0.1632], ["Sn", "4f", 0.5262, 0.25, 0.5354]], "relaxed_in": "r²SCAN", "starting_structure": "a calculated one from the Alexandria database"}, "ground_state": {"method": "r²SCAN", "program": "our DFT code", "energy_above_hull_meV_per_atom": 31, "magnetic_order": "none"}, "notes_on_the_results": {"notes": ["Within 1.5 eV of the Fermi level the density of states, per eV and atom and averaged over about 0.1 eV, is highest (0.76) at +1.40 eV. Unaveraged, it is under 0.002, as in a gap or a very light band, from about −1.24 to −0.69 eV."]}, "run_times": {"this_property": ["Our DFT code, r²SCAN single point with density of states (16 atoms, 90 k-points, 495-point k-mesh for the density of states): 92 s on 16 vCPUs (Intel Xeon)."]}}